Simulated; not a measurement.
{"reaction": "[Mg(SMe)2]2 → 2 Mg(SMe)2", "what": "Splitting the dimer of bis(methanethiolato)magnesium, in the gas", "ligands": {"SMe": "methanethiolato"}, "about": "Each species is calculated as one uncharged molecule in vacuum, in its lowest form found, whatever its form in a real solid, liquid or vapour. Molecules are chosen to fill series, and some have never been made.", "series": ["Splitting the dimer of MgZ2, in the gas"], "method": {"program": "The DFT code, in Gaussian basis sets, with all electrons and scalar relativity (X2C).", "structures": "Shapes, conformers and spins were searched with the learned potential OrbMol-v2. The lowest few of each spin were then relaxed in PBE0-D3(BJ), which also gave the harmonic vibrations. That used x2c-TZVPPall on C and H, and the energies' basis on other atoms.", "energies": "Single points on those structures, each with a search for lower electronic states, in x2c-TZVPPall (quadruple zeta from K on) with added diffuse functions, and with no counterpoise correction. Open shells are unrestricted, and so is a singlet where that lowers it. Each species has the spin that is lowest in ωB97M-V, which is the main method. ωB97M(2) is a double hybrid.", "CCSD(T)": "On restricted Hartree–Fock orbitals, in x2c-TZVPPall, plus MP2's change on going to x2c-QZVPPall with added diffuse functions. Hf to Hg instead have cc-pwCVTZ-PP and cc-pwCVQZ-PP, with core potentials. The valence is correlated, with any shells just under it, and the rest is frozen. It isn't extrapolated to a complete basis.", "thermal_terms": "An ideal gas at 1 bar, of rigid rotors with PBE0-D3(BJ)'s unscaled harmonic vibrations. The entropy of modes under about 100 cm⁻¹ is damped by Grimme's formula. Only one conformer counts, so entropies and free energies of floppy molecules are rough. All the methods share these terms, and the spin–orbit shift.", "charges_and_bond_orders": "Intrinsic charges and spin populations come from the DFT code's own form of intrinsic atomic orbitals, and bond orders are Wiberg–Mayer indices in similar orbitals.", "spin_orbit_coupling": "Only degenerate radicals' first-order lowering is counted, from their PBE0 orbitals, or for a free atom from the DFT code's built-in PBE atom."}, "check_against_measurements": "This reaction counts as unchecked, as the check had too few cases like it. On 20 measured enthalpies of splitting dimers (halides of Li, Na, K, Al, Ga, In, Sn and Fe, and Al2Me6), ωB97M-V is off by a mean of 5 kJ/mol (3.1%), and passes the marks that were set beforehand.", "check_of_the_search": "Of 139 random reactions that were searched again, with 2.5 times the effort and other random starts, 0 of 263 species and 2 of 32 saddles came out over 4 kJ/mol lower. The largest fall in a barrier was 41 kJ/mol (13%). The reaction enthalpies moved by a mean of 0.1 kJ/mol (0.04%). That leaves out 1 whose repeat hadn't ended.", "products_less_reactants": {"enthalpy_at_298_K_kJ_per_mol": {"ωB97M-V": 210.2, "PBE0-D3(BJ)": 223.8, "r²SCAN-D4": 218.4, "ωB97M(2)": 209.2, "CCSD(T)": 215.4}, "agreement": "The 5 values agree on its sign. They span 15 kJ/mol, or 7% of ωB97M-V's.", "its_parts_kJ_per_mol": {"ωB97M-V electronic energy": 216.3, "spin–orbit shift": 0.0, "PBE0-D3(BJ) zero-point energy": -7.8, "heating to 298 K": 1.8}, "PBE0-D3(BJ)_entropy_at_298_K_J_per_mol_K": 210, "ωB97M-V_Gibbs_energy_at_1_bar_kJ_per_mol": {"298 K": 148, "500 K": 107, "700 K": 69}, "D3(BJ)_dispersion's_part_of_PBE0's_value_kJ_per_mol": 35.3}, "ceilings_on_the_rate": {"method": "A rough ceiling, as no path was searched: the equilibrium constant, times the rate at which the two products would rejoin if every collision of hard spheres 5 Å across did so, and at most kT/h. A barrier to rejoining, a change of spin or the need to line up makes the real rate lower, perhaps by powers of ten. It's the forward rate alone, in the high-pressure limit, so a small molecule at a reactor's pressure can be far slower, and a surface far faster. The rates aren't checked against measurements, and an error of 10 kJ/mol changes one 8-fold at 300 °C. The methods share their entropies, whose error can be tenfold too, and isn't in the spread.", "200 °C": {"log10_of_the_rate_per_s": {"ωB97M-V": -3.0, "PBE0-D3(BJ)": -4.5, "r²SCAN-D4": -3.9, "ωB97M(2)": -2.9, "CCSD(T)": -3.6}, "spread_across_methods_in_powers_of_ten": 1.6, "in_ωB97M-V": {"set_by": "the products' parting", "ΔH_kJ_per_mol": 208, "log10_of_the_prefactor_of_exp(−ΔH/RT)_per_s": 19.9}}, "300 °C": {"log10_of_the_rate_per_s": {"ωB97M-V": 0.9, "PBE0-D3(BJ)": -0.3, "r²SCAN-D4": 0.1, "ωB97M(2)": 1.0, "CCSD(T)": 0.4}, "spread_across_methods_in_powers_of_ten": 1.3, "in_ωB97M-V": {"set_by": "the products' parting", "ΔH_kJ_per_mol": 206, "log10_of_the_prefactor_of_exp(−ΔH/RT)_per_s": 19.7}}, "400 °C": {"log10_of_the_rate_per_s": {"ωB97M-V": 3.6, "PBE0-D3(BJ)": 2.5, "r²SCAN-D4": 3.0, "ωB97M(2)": 3.7, "CCSD(T)": 3.2}, "spread_across_methods_in_powers_of_ten": 1.1, "in_ωB97M-V": {"set_by": "the products' parting", "ΔH_kJ_per_mol": 205, "log10_of_the_prefactor_of_exp(−ΔH/RT)_per_s": 19.5}}}, "species": [{"species": "[Mg(SMe)2]2", "name": "bis(methanethiolato)magnesium dimer", "formula": "C4H12Mg2S4", "spin": "singlet", "starts_relaxed": {"by the learned potential": 72, "by DFT, until clearly higher": 6}, "in_PBE0-D3(BJ)": {"bonds_to_the_centre": [{"ligand": "SMe", "count": 1, "binds": "bridging", "distances_Å": {"Mg–S": [2.381, 2.587]}, "sum_of_those_bonds'_orders": 0.52, "ligand's_intrinsic_charge_e": -0.7}, {"ligand": "SMe", "count": 1, "distances_Å": {"Mg–S": 2.308}, "bond_order": 0.42, "relaxed_force_constant_N_per_m": 150, "ligand's_intrinsic_charge_e": -0.75}, {"ligand": "SMe", "count": 2, "binds": "bridging", "distances_Å": {"Mg–S": [2.379, 2.604]}, "sum_of_those_bonds'_orders": 0.51, "ligand's_intrinsic_charge_e": -0.7}], "angles_degrees": {"S–Mg–S": [87, 88, 121, 129, 131]}, "distance_between_the_centres_Å": 2.756, "bond_order_between_the_centres": 0.0, "centre's_charge_e": {"intrinsic": 1.42, "Bader": 1.63}, "dipole_moment_D": 7.27, "highest_filled_level_eV": -5.55, "orbital_gap_eV": 3.3, "zero_point_energy_kJ_per_mol": 415.4, "entropy_at_298_K_J_per_mol_K": 586, "strongest_harmonic_infrared_bands_[cm⁻¹,km/mol]": [[215, 46], [361, 54], [391, 177], [478, 90], [3065, 68]], "atoms_Å": "Mg 0.000 0.000 0.000; C -2.455 -1.410 -1.975; S -1.666 0.233 -1.966; H -1.730 -2.210 -1.836; H -2.977 -1.552 -2.919; H -3.176 -1.443 -1.161; C 0.914 -1.343 2.691; S -0.432 -0.185 2.259; H 0.748 -1.686 3.712; H 1.889 -0.856 2.651; H 0.922 -2.218 2.039; Mg 0.582 -0.066 -2.693; C 0.548 3.112 -1.500; S 1.565 1.609 -1.321; H 0.574 3.653 -0.556; H 0.972 3.741 -2.279; H -0.487 2.877 -1.745; C 2.884 -1.752 -0.868; S 1.130 -1.937 -1.330; H 3.192 -0.708 -0.848; H 3.019 -2.179 0.124; H 3.504 -2.299 -1.575"}}, {"species": "Mg(SMe)2", "name": "bis(methanethiolato)magnesium", "formula": "C2H6MgS2", "spin": "singlet", "starts_relaxed": {"by the learned potential": 32, "by DFT, until clearly higher": 3}, "in_PBE0-D3(BJ)": {"bonds_to_the_centre": [{"ligand": "SMe", "count": 2, "distances_Å": {"Mg–S": 2.284}, "bond_order": 0.48, "relaxed_force_constant_N_per_m": 164, "ligand's_intrinsic_charge_e": -0.72}], "angles_degrees": {"S–Mg–S": [179]}, "centre's_charge_e": {"intrinsic": 1.45, "Bader": 1.59}, "dipole_moment_D": 1.61, "highest_filled_level_eV": -6.59, "orbital_gap_eV": 5.28, "zero_point_energy_kJ_per_mol": 203.8, "entropy_at_298_K_J_per_mol_K": 398, "strongest_harmonic_infrared_bands_[cm⁻¹,km/mol]": [[159, 24], [552, 129], [1347, 27], [1477, 23], [3062, 66]], "atoms_Å": "Mg 0.000 0.000 0.000; C 3.183 -0.491 0.227; S 1.672 -1.265 0.907; H 3.214 -0.549 -0.860; H 3.285 0.546 0.542; H 4.029 -1.052 0.622; C -1.919 2.571 0.377; S -1.657 1.289 -0.900; H -2.251 2.141 1.321; H -1.025 3.169 0.541; H -2.705 3.228 0.007"}}], "notes_on_the_results": {"remarks": ["The dimer is bridged by 3 SMe."]}, "run_times": ["search over shapes, conformers and spins, with the learned potential OrbMol-v2, 2 runs (11 to 22 atoms): 34 to 399 s each on 4 vCPUs (AMD EPYC).", "PBE0-D3(BJ) relaxations and vibrations, in the DFT code (22 atoms): 604 s on 8 vCPUs (AMD EPYC).", "single points in four functionals, with PBE0's charges and bond orders, in the DFT code (22 atoms): 184 s on 8 vCPUs (AMD EPYC).", "PBE0-D3(BJ) relaxations and vibrations, in the DFT code (11 atoms): 167 s on 4 vCPUs (AMD EPYC).", "single points in four functionals, with PBE0's charges and bond orders, in the DFT code (11 atoms): 69 s on 4 vCPUs (AMD EPYC).", "CCSD(T) in a triple-zeta basis, and MP2 in a quadruple-zeta one, in the DFT code (22 atoms): 27 s on one H200.", "CCSD(T) in a triple-zeta basis, and MP2 in a quadruple-zeta one, in the DFT code (11 atoms): 41 s on 16 vCPUs (AMD EPYC)."]}